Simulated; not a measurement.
{"formula": "PdSn4S3", "space_group": "Pm", "property": "phonon spectrum", "method": {"name": "harmonic phonons by finite displacements in r²SCAN+rVV10", "program": "Our DFT code for the forces and phonopy 4.13 for the interpolation, with our own scripts for the force constants and sums", "known_error": "In our tests of r²SCAN, 11 of 136 crystals with a measured structure had an imaginary mode, and in 7 crystals whose lowest mode was at 20i to 73i cm⁻¹, VASP's lay within 9 cm⁻¹ of it."}, "notes": ["The force constants are from frozen waves at 8 distinct wavevectors, on a superlattice that is at least 7 Å across.", "The electrons are smeared by 0.15 eV, which weakens any anomaly that comes from the Fermi surface.", "The zone's boundary is listed only where a wave doubles the cell.", "In a metal an imaginary mode can depend on the functional: in our test on a compound without moments, one of about 70i cm⁻¹ in r²SCAN was a real 75 in PBEsol.", "The k-points can move a metal's low modes far: in our tests a denser mesh raised one by half in one metal, and made a large imaginary one real in another.", "The dispersion's lines are in the reciprocal axes of the conventional cell, and run from Γ up to the wave that doubles the primitive cell. A point with * is interpolated, which is least sure for the lowest branches, and can make a real mode imaginary. On a superlattice under 10 Å across, a low mode with * can be off by half or more, as one was in our test of HfVGe.", "A negative frequency is an imaginary one.", "Wavevectors q are in the reciprocal axes of the conventional cell.", "The values leave out spin–orbit coupling."], "caution": "Some of these results are doubtful; see the notes after them.", "structure": {"cell": {"a": 4.097, "b": 3.881, "c": 11.71, "beta": 101.04}, "sites": [["Pd", "1a", 0, 0, 0], ["Sn", "1a", 0.146, 0, 0.2334], ["Sn", "1a", 0.8175, 0, 0.765], ["Sn", "1b", 0.1858, 0.5, 0.4969], ["Sn", "1b", 0.5079, 0.5, 0.0213], ["S", "1a", 0.7698, 0, 0.5434], ["S", "1b", 0.3684, 0.5, 0.7275], ["S", "1b", 0.6097, 0.5, 0.2469]], "relaxed_in": "r²SCAN+rVV10", "starting_structure": "a calculated one from the Open Quantum Materials Database"}, "values": {"has_imaginary_modes": true, "most_imaginary_frequency_cm-1": -43, "most_imaginary_at": "q = (1/2, 1/2, 0)", "highest_frequency_cm-1": 276, "optical_frequencies_at_gamma_cm-1": [26, 34, 49, 57, 61, 62, 78, 98, 102, 104, 110, 123, 135, 137, 148, 169, 207, 216, 224, 239, 263], "frequencies_at_zone_boundary_cm-1": {"q = (1/2, 1/2, 0)": [-43, -3, 63, 64, 67, 70, 72, 74, 84, 89, 92, 102, 112, 113, 121, 128, 137, 162, 165, 221, 228, 232, 242, 253], "q = (1/2, 1/2, 1/2)": [-43, 6, 65, 65, 68, 70, 72, 73, 83, 86, 93, 102, 112, 114, 118, 129, 138, 161, 165, 211, 229, 231, 245, 251], "q = (0, 0, 1/2)": [5, 22, 26, 26, 38, 48, 58, 61, 62, 65, 100, 104, 105, 111, 123, 136, 137, 148, 170, 216, 221, 227, 241, 265], "q = (1/2, 0, 0)": [57, 61, 62, 63, 68, 74, 87, 88, 93, 96, 117, 123, 126, 137, 166, 203, 218, 221, 224, 229, 231, 255, 264, 274], "q = (1/2, 0, 1/2)": [58, 59, 62, 62, 71, 74, 87, 88, 93, 95, 116, 123, 128, 135, 166, 198, 217, 222, 223, 229, 231, 254, 266, 276], "q = (0, 1/2, 1/2)": [59, 61, 62, 63, 74, 75, 86, 90, 94, 98, 115, 129, 135, 136, 166, 205, 213, 229, 232, 236, 245, 245, 265, 275], "q = (0, 1/2, 0)": [60, 60, 62, 63, 73, 74, 86, 90, 94, 97, 116, 130, 134, 139, 165, 201, 216, 227, 234, 236, 244, 244, 267, 276]}, "dispersion_cm-1": {"(ζ, 0, 0)": {"ζ = 0": [0, 0, 0, 26, 34, 49, 57, 61, 62, 78, 98, 102, 104, 110, 123, 135, 137, 148, 169, 207, 216, 224, 239, 263], "ζ = 1/24*": [-4, 10, 14, 28, 36, 49, 58, 62, 63, 79, 97, 103, 104, 110, 125, 137, 139, 149, 169, 207, 216, 224, 239, 263], "ζ = 1/8*": [11, 27, 37, 40, 49, 50, 62, 65, 71, 86, 96, 104, 107, 112, 139, 150, 153, 161, 171, 209, 220, 229, 240, 263], "ζ = 1/4*": [33, 44, 54, 56, 58, 69, 73, 79, 84, 99, 101, 102, 112, 121, 164, 172, 183, 185, 198, 217, 229, 236, 244, 266], "ζ = 3/8*": [51, 54, 60, 62, 68, 75, 82, 84, 94, 97, 112, 117, 120, 132, 166, 198, 204, 212, 217, 227, 233, 247, 255, 273], "ζ = 1/2": [57, 61, 62, 63, 68, 74, 87, 88, 93, 96, 117, 123, 126, 137, 166, 203, 218, 221, 224, 229, 231, 255, 264, 274]}, "(0, ζ, 0)": {"ζ = 0": [0, 0, 0, 26, 34, 49, 57, 61, 62, 78, 98, 102, 104, 110, 123, 135, 137, 148, 169, 207, 216, 224, 239, 263], "ζ = 1/12*": [-12, 17, 29, 35, 41, 55, 59, 63, 67, 82, 96, 104, 105, 111, 134, 144, 145, 152, 170, 207, 219, 225, 239, 262], "ζ = 1/8*": [-8, 24, 39, 42, 51, 59, 61, 64, 75, 86, 95, 105, 105, 112, 145, 153, 155, 159, 171, 206, 223, 227, 240, 262], "ζ = 1/4*": [30, 42, 56, 61, 64, 70, 73, 79, 89, 101, 103, 104, 111, 122, 164, 184, 186, 195, 196, 208, 232, 235, 243, 265], "ζ = 3/8*": [49, 54, 64, 66, 69, 75, 83, 85, 94, 100, 112, 122, 126, 134, 165, 199, 211, 217, 226, 231, 236, 240, 256, 273], "ζ = 1/2": [60, 60, 62, 63, 73, 74, 86, 90, 94, 97, 116, 130, 134, 139, 165, 201, 216, 227, 234, 236, 244, 244, 267, 276]}, "(0, 0, ζ)": {"ζ = 0": [0, 0, 0, 26, 34, 49, 57, 61, 62, 78, 98, 102, 104, 110, 123, 135, 137, 148, 169, 207, 216, 224, 239, 263], "ζ = 1/8*": [2, 7, 13, 26, 33, 48, 57, 61, 62, 76, 98, 103, 104, 110, 123, 135, 137, 148, 169, 210, 216, 224, 239, 263], "ζ = 1/4*": [4, 13, 25, 26, 32, 48, 58, 62, 62, 72, 99, 104, 105, 110, 123, 136, 137, 148, 169, 215, 216, 224, 240, 264], "ζ = 3/8*": [5, 19, 26, 28, 34, 48, 58, 61, 62, 67, 99, 104, 105, 111, 123, 136, 137, 148, 170, 216, 220, 225, 240, 265], "ζ = 1/2": [5, 22, 26, 26, 38, 48, 58, 61, 62, 65, 100, 104, 105, 111, 123, 136, 137, 148, 170, 216, 221, 227, 241, 265]}}, "density_of_states": {"bin_width_cm-1": 20, "percent_of_modes": [1, 3, 10, 16, 13, 12, 4, 2, 7, 6, 7, 8, 7, 4], "percent_imaginary": 0.4}, "mean_frequency_cm-1": null, "zero_point_energy_meV_per_atom": null, "vibrational_entropy_J_per_K_mol_atoms": null, "isochoric_heat_capacity_J_per_K_mol_atoms": null}, "ground_state": {"method": "r²SCAN+rVV10", "program": "our DFT code", "energy_above_hull_meV_per_atom": 87, "magnetic_order": "none"}, "notes_on_the_results": {"notes": ["The imaginary modes weren't calculated again with more k-points, although too few can make one where the bands are steep.", "There are imaginary modes at 2 of the 8 wavevectors that were calculated. The lowest calculated mode is 43i cm⁻¹ at q = (1/2, 1/2, 0). It has 48% of its kinetic energy on Sn and 46% on Pd. So the crystal, as calculated, would distort at 0 K, unless zero-point motion prevents it. Heat can make such a structure stable, which harmonic phonons can't show.", "The sums over the modes don't count as values, since they need every mode to be real. With every imaginary mode, which is 0.4% of all, taken as a real one of the same size, the sums over the zone give a mean frequency of 135 cm⁻¹, a zero-point energy of 25.0 meV per atom, and at 298 K an entropy of 40.3 and a heat capacity of 23.9 J/(K·mol of atoms)."]}, "run_times": {"this_property": ["Our DFT code, r²SCAN+rVV10 single point, 129 runs: from 17 s (8 atoms, 576 k-points) to 81 s (16 atoms, 288 k-points) on 16 vCPUs, summing to 91 min.", "phonopy, phonon spectrum and thermal properties from given force constants (8 atoms): 2 s on 4 vCPUs (AMD EPYC).", "phonopy, phonon density of states from given force constants (8 atoms): 2 s on 4 vCPUs (AMD EPYC).", "phonopy, phonon dispersion from given force constants (8 atoms): 1 s on 4 vCPUs (AMD EPYC).", "Together these used 24 vCPU-hours."]}}